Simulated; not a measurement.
{"formula": "LiNbO2", "space_group": "R3m", "property": "self-trapping of a carrier as a small polaron", "of": {"carrier": "electron"}, "method": {"name": "r²SCAN supercell at one k-point, searched from several distortions in PBEsol, with the carrier's self-interaction avoided by taking its energy from an orbital of the distorted, neutral cell and its forces from a run with a twentieth of it", "program": "VASP 6.6.1, with our DFT code for the permittivities", "known_error": "In 34 cases in oxides and halides, of which only three were free holes, it agreed with measurement on whether a carrier traps itself."}, "notes": ["A starting distortion around a single atom was calculated for Nb, and for no other element.", "The remaining notes are on the crystal's structure and ground state.", "The gap in r²SCAN is typically 20 to 30% too narrow, by our tests."], "structure": {"cell": {"a": 2.896, "c": 15.904}, "sites": [["Li", "3a", 0, 0, 0], ["Nb", "3a", 0, 0, 0.1717], ["O", "3a", 0, 0, 0.4216], ["O", "3a", 0, 0, 0.5889]], "relaxed_in": "r²SCAN", "starting_structure": "a calculated one from the Alexandria database"}, "values": {"trapping_energy_eV": 0.0}, "ground_state": {"method": "r²SCAN", "program": "our DFT code", "energy_above_hull_meV_per_atom": 26, "magnetic_order": "none"}, "notes_on_the_results": {"notes": ["The supercell has 80 atoms, and its images lie 9.9 Å apart. In that cell, at one mean-value k-point, away from Γ, VASP relaxed two starting distortions with PBEsol, in which none bound the electron, and then the likeliest of them with r²SCAN. In r²SCAN, at that k-point, the undistorted cell's lowest empty orbital is 73% on Nb and 25% on O, counting only what lies within spheres about the atoms, which would miss much of it if it is s-like.", "No self-trapped electron was found. From the likeliest starting structure it spread too far to count as localised in both functionals, even when the forces that it exerts on the atoms were artificially increased. So the trapping energy is given as 0. A large polaron, wider than the cell, isn't ruled out.", "The remaining notes are on the crystal's structure and ground state.", "The crystal lies 26 meV per atom above another structure of this formula, a measured one (COD 1008671) in space group P6_3/mmc."]}, "run_times": {"this_property": ["Our DFT code, r²SCAN single point (4 atoms, 256 k-points): 6 s on 4 vCPUs (AMD EPYC).", "Our DFT code, r²SCAN DFPT Γ-point phonons, permittivity and Born charges with their ground state (4 atoms, 400 k-points, further k-points of its own for the field's response): 21 s on 4 vCPUs (AMD EPYC).", "pydefect, finite-size charge corrections, 2 runs: 3 s each on 4 vCPUs (AMD EPYC)."]}}